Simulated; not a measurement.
{"formula": "BiMgO2F", "space_group": "P4mm", "property": "orbital make-up of the electronic states", "method": {"name": "r²SCAN, with Löwdin's projections of the states", "program": "our DFT code", "known_error": "In our tests on 61 crystals, our DFT code and VASP agreed within 0.05 eV on a centre and 1 point on a share nine times in ten, but another choice of orbitals often changes a share by 10 to 60% of itself, and typically moves a centre by 0.1 eV, or by 0.3 for an early metal's d and 0.7 for a metal's p."}, "notes": ["Our DFT code projects the states on free atoms' orbitals, made orthogonal by Löwdin's method, and our own script averages over energy, so counts and shares are approximate.", "A shell's centre is the mean energy of the middle 80% of its filled states, over all its element's atoms, and its marks are the means around their 10% and 90% points. Its count includes its share of the bonds, so a formally empty shell has one too.", "What a shell has below the lowest energy that is counted, as in the 2s bands of N, O and F, is left out, so its count can be short.", "Energies are from the valence-band top, and states are counted down to −12 eV, or −17 for Bi 6s. A shell may have gaps between its marks, so its centre is a mean and needn't be a level. Weight in a distant band can pull a mark far out, and the centre too.", "The shares of the highest filled and the lowest empty state are means over any states that are degenerate with them. Those within 0.3 eV can differ, since a flatter band nearby can outweigh that state.", "The rest of the states lies in shells that aren't named, such as most elements' outer s, or in no orbital, as between the atoms. Most metals' empty p shells aren't projected on, so their neighbours' counts and shares take in part of that weight.", "These states are calculated without spin–orbit coupling, which would split Bi 6p.", "The remaining notes are on the crystal's structure and ground state.", "With spin–orbit coupling a gap in r²SCAN is usually too narrow, so it needn't be nearer the real one than the gap without."], "structure": {"cell": {"a": 3.836, "c": 4.833}, "sites": [["Bi", "1a", 0, 0, 0], ["Mg", "1b", 0.5, 0.5, 0.3704], ["O", "2c", 0.5, 0, 0.236], ["F", "1b", 0.5, 0.5, 0.7643]], "relaxed_in": "r²SCAN", "starting_structure": "a calculated one from the Open Quantum Materials Database"}, "values": {"filled_shells": {"Bi 6s": {"electrons_per_atom": 1.7, "centre_eV": -7.72, "lower_mark_eV": -9.3, "upper_mark_eV": -0.9}, "Bi 6p": {"electrons_per_atom": 1.4, "centre_eV": -2.83, "lower_mark_eV": -4.2, "upper_mark_eV": -0.5}, "O 2p": {"electrons_per_atom": 5.2, "centre_eV": -1.82, "lower_mark_eV": -4.4, "upper_mark_eV": -0.4}, "F 2p": {"electrons_per_atom": 5.8, "centre_eV": -3.04, "lower_mark_eV": -4.1, "upper_mark_eV": -1.8}}, "shares_within_0.3_eV_of_the_valence_band_top_percent": {"O 2p": 77, "Bi 6s": 8, "Bi 6p": 8, "F 2p": 4, "the rest": 2}, "shares_within_0.3_eV_of_the_conduction_band_bottom_percent": {"Bi 6p": 78, "O 2p": 4, "Bi 6s": 2, "F 2p": 1, "the rest": 15}, "shares_of_the_highest_filled_state_percent": {"O 2p": 69, "Bi 6s": 14, "Bi 6p": 12, "F 2p": 3, "the rest": 2}, "shares_of_the_lowest_empty_state_percent": {"Bi 6p": 81, "Bi 6s": 2, "O 2p": 1, "F 2p": 1, "the rest": 15}}, "ground_state": {"method": "r²SCAN", "program": "our DFT code", "energy_above_hull_meV_per_atom": 2, "magnetic_order": "none"}, "notes_on_the_results": {"notes": ["The remaining notes are on the crystal's structure and ground state.", "Without spin–orbit coupling, a wide gap in r²SCAN of an oxide of Bi is typically within about 10% of the measured edge of absorption."]}, "run_times": {"this_property": ["Our DFT code, r²SCAN single point with density of states (5 atoms, 245 k-points, 2,700-point k-mesh for the density of states): 17 s on 4 vCPUs (AMD EPYC)."]}}